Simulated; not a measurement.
{"material": "Fm-3m Fe₃Si(100) on P6₃/mmc Zr(0001)", "family": "joints between two conductors", "design": {"substrate": "Zr", "film": "Fe3Si", "fit": 1}, "method": "One abrupt interface between two stoichiometric slabs in vacuum, at 0 K, with the film strained to the substrate. Indices are on the axes of each space group's standard setting. Each crystal was relaxed beforehand in r²SCAN+rVV10 in VASP. The learned potential PET-MAD ranked its faces and endings, and with D3 chose the arrangement, and but for magnetic metals and some other magnets set the film's thinning and inner displacements and each slab's far face, which DFT holds as they are. r²SCAN+rVV10 in our DFT code (PAW, 480 eV, dipole correction) relaxed up to 6 Å on each side of the interface, and the same atoms of each slab alone, for up to three pairs of endings. The values are those of the pair with the highest work of separation less the cost of its two cuts, which is the potential's less what the bare slabs gain in DFT.", "check_against_measurements": {"summary": "The works were compared with published values for 30 pairs. The 6 pairs of solid elements, whose values rest on estimated surface energies, were 0.27 J/m² off (root mean square), but the 24 of a metal on a carbide, nitride or boride, mostly measured as liquid drops and then raised by 28% (the median by which the solid metals' calculated surface energies exceed their liquids' measured surface tensions), were 1.3 J/m² too high on average, and their differences hardly beat predicting none (1.15 against 1.26 J/m²). The work functions of 41 faces, nearly all of elements, were 0.31 eV off, and 0.11 eV too low on average. Works between other compounds, and the distance, are unchecked. About a fifth of the library was added after this comparison: most of its magnets, ordered alloys and semimetals, every crystal of over 24 atoms, and those with Pr, Nd or a noble gas.", "properties": {"work of separation": {"bar": "missed, with an error in a change of 1.18 J/m², against a bar of 0.45 and 1.44 for predicting no change", "least_change_taken_as_resolved": "1.45 J/m²"}, "contact potential": {"bar": "missed, with an error in a change of 0.41 eV, against a bar of 0.30 and 0.82 for predicting no change", "least_change_taken_as_resolved": "0.45 eV"}}}, "warnings": ["r²SCAN often makes a magnetic metal's moments too large, as it may Fe₃Si's.", "Nothing tests how far the two crystals would react in time, or whether this interface could be grown. Other faces, endings or oxygen contents can give very different values."], "substrate": {"formula": "Zr", "space_group": "P6_3/mmc", "lattice_lengths_A": [3.236, 3.236, 5.14], "face": "(0001)", "cells_in_the_ending": 1, "outer_planes_before_relaxing": "Zr, Zr at 2.6 Å", "bare_work_function_eV": 4.39}, "film": {"formula": "Fe3Si", "space_group": "Fm-3m", "lattice_lengths_A": [5.609, 5.609, 5.609], "face": "(100)", "cells_in_the_ending": 1, "outer_planes_before_relaxing": "Fe₂, FeSi at 1.4 Å, Fe₂ at 2.8 Å", "on_the_relaxed_bare_face": "each element's outermost atom lies at a depth of 0.0 Å for Fe and 1.6 Å for Si", "note": "The lattice lengths are the unstrained crystal's, and the bare levels the strained film's.", "bare_work_function_eV": 4.4}, "fit": "3 cells of Fe₃Si(100) on 5 of Zr(0001), with [001] along [1-100], in 45.4 Å² and 85 atoms; the film is strained by −0.1% and −3.8% in the plane and +2.1% along its normal", "values": {"work_of_separation_J_per_m2": 4.34, "shortest_distance_across_A": 2.6, "contact_potential_eV": 0.01}, "standard_errors": {}, "definitions": {"work_of_separation_J_per_m2": "The energy to part the interface into two relaxed slabs, with the film still strained.", "shortest_distance_across_A": "The shortest distance between an atom of the substrate and one of the film.", "contact_potential_eV": "The film's work function less the substrate's, on the bare faces that join."}, "search": ["the learned potential PET-MAD, with D3's dispersion, relaxed 32 placings of 2 pairs of endings, and has a work of separation of 5.37 J/m² for this one", "Zr ends, before relaxing and in one cell of its face, in Zr, Zr at 2.6 Å", "Fe₃Si ends, before relaxing and in one cell of its face, in Fe₂, FeSi at 1.4 Å, Fe₂ at 2.8 Å", "the potential has no spin, and was given Cr in place of Fe", "in the search, magnetic Fe₃Si kept its bulk's structure throughout"], "other_endings": ["in the same DFT with Fe₃Si ending in FeSi, Fe₂ at 1.4 Å, FeSi at 2.8 Å, which ranks 0.42 J/m² behind: contact potential −0.29 eV and work of separation 3.98 J/m², with a bare work function of 4.10 eV for Fe₃Si and Fe–Zr nearest across (its joined cell's furthest atom, of Si, moved 0.18 Å)"], "bonding": "shortest distance across 2.60 Å (Fe–Zr, the film's atom first); contacts within 1.17 times their covalent radii and 0.7 Å of both atoms' shortest: Fe–Zr 35.3 per nm² at 2.60–3.17 Å", "magnetism": ["bulk Fe₃Si is ferromagnetic, with 2.1 to 2.6 µB on Fe and 6.5 µB for each formula unit, which came lowest from 10 collinear starts in VASP's r²SCAN before it was relaxed, by 89 meV for each magnetic atom; longer and non-collinear orders weren't tried, and the real crystal's may differ", "in our DFT code's spheres, which differ from VASP's, its magnetic atoms nearest the interface have 2.4 to 2.5 µB on Fe, against 3.0 µB on Fe at the bare face; inside the slab they have 2.1 to 2.6 µB on Fe", "with spins started as in the bulk, the joined cell has 95.4 µB, and its parts 105.1"], "moments_of_the_structures_atoms_bohr_magnetons": [-0.42, 0.06, 0.01, 0.06, -0.25, -0.42, 0.06, 0.01, 0.06, -0.23, -0.42, 0.06, 0.03, 0.04, -0.2, -0.42, 0.06, 0.03, 0.06, -0.2, -0.42, 0.06, 0.01, 0.06, -0.23, 2.95, -0.08, 2.09, 2.09, 2.61, -0.09, 2.09, 2.1, 2.62, -0.09, 2.08, 2.11, 2.65, -0.09, 2.16, 2.17, 2.68, -0.1, 2.4, 2.47, 2.95, -0.08, 2.09, 2.09, 2.61, -0.09, 2.09, 2.09, 2.62, -0.09, 2.12, 2.08, 2.65, -0.09, 2.17, 2.15, 2.68, -0.1, 2.48, 2.4, 2.95, -0.08, 2.09, 2.09, 2.61, -0.09, 2.09, 2.09, 2.62, -0.09, 2.12, 2.12, 2.68, -0.09, 2.13, 2.15, 2.73, -0.11, 2.48, 2.48], "structure": {"cell_A": [[0.0, 5.605, 0.0], [-8.091, -2.803, 0.0], [0.0, 0.0, 38.4]], "symbols": "Zr Zr Zr Zr Zr Zr Zr Zr Zr Zr Zr Zr Zr Zr Zr Zr Zr Zr Zr Zr Zr Zr Zr Zr Zr Fe Si Fe Fe Fe Si Fe Fe Fe Si Fe Fe Fe Si Fe Fe Fe Si Fe Fe Fe Si Fe Fe Fe Si Fe Fe Fe Si Fe Fe Fe Si Fe Fe Fe Si Fe Fe Fe Si Fe Fe Fe Si Fe Fe Fe Si Fe Fe Fe Si Fe Fe Fe Si Fe Fe", "substrate_atoms": 25, "positions_from_the_learned_potential_A": [[-4.87, 0.93, 6.62], [-6.47, 1.87, 9.04], [-4.85, 0.93, 11.65], [-6.45, 1.87, 14.17], [-4.87, 0.88, 16.99], [-1.63, 0.93, 6.62], [-3.24, 1.87, 9.04], [-1.62, 0.93, 11.65], [-3.26, 1.87, 14.17], [-1.78, 0.86, 16.84], [-3.25, 3.74, 6.62], [-4.85, -0.94, 9.04], [-3.24, 3.74, 11.65], [-4.85, -0.91, 14.22], [-3.04, 3.67, 16.84], [-6.48, -1.87, 6.62], [-8.09, -0.94, 9.04], [-6.47, -1.87, 11.65], [-0.01, 1.87, 14.19], [-6.64, -1.94, 16.83], [-0.01, 3.74, 6.62], [-1.62, 4.67, 9.04], [-0.0, 3.74, 11.65], [-1.59, 4.67, 14.19], [-7.94, 0.86, 16.85], [-2.2, 3.68, 31.78], [-2.2, 0.87, 31.78], [-3.55, -0.53, 30.35], [-3.55, 2.27, 30.35], [-2.2, 0.87, 28.92], [-2.2, 3.68, 28.92], [-3.55, 2.27, 27.49], [-0.85, 2.27, 27.49], [-2.2, 3.68, 26.05], [-2.2, 0.87, 26.05], [-0.85, 2.27, 24.62], [-3.55, 2.27, 24.62], [-2.2, 0.87, 23.19], [-2.2, 3.68, 23.19], [-3.55, 2.27, 21.76], [-0.85, 2.27, 21.76], [-2.2, 3.68, 20.33], [-2.2, 0.87, 20.33], [-0.85, 2.27, 18.89], [-3.55, 2.27, 18.89], [-7.59, -1.93, 31.78], [-7.59, 0.87, 31.78], [-0.85, 2.27, 30.35], [-0.85, 5.08, 30.35], [-7.59, 0.87, 28.92], [-7.59, -1.93, 28.92], [-0.85, 5.08, 27.49], [-6.25, 2.27, 27.49], [-7.59, -1.93, 26.05], [-7.59, 0.87, 26.05], [-6.25, 2.27, 24.62], [-0.85, 5.08, 24.62], [-7.59, 0.87, 23.19], [-7.59, -1.93, 23.19], [-0.85, 5.08, 21.76], [-6.25, 2.27, 21.76], [-7.59, -1.93, 20.33], [-7.59, 0.87, 20.33], [-6.25, 2.27, 18.89], [-0.85, 5.08, 18.89], [-4.9, 0.87, 31.78], [-4.9, 3.68, 31.78], [-6.25, 2.27, 30.35], [-6.25, -0.53, 30.35], [-4.9, 3.68, 28.92], [-4.9, 0.87, 28.92], [-6.25, -0.53, 27.49], [-3.55, -0.53, 27.49], [-4.9, 0.87, 26.05], [-4.9, 3.68, 26.05], [-3.55, -0.53, 24.62], [-6.25, -0.53, 24.62], [-4.9, 3.68, 23.19], [-4.9, 0.87, 23.19], [-6.25, -0.53, 21.76], [-3.55, -0.53, 21.76], [-4.9, 0.87, 20.33], [-4.9, 3.68, 20.33], [-3.55, -0.53, 18.89], [-6.25, -0.53, 18.89]], "relaxed_positions_A": [[-4.87, 0.93, 6.62], [-6.47, 1.87, 9.04], [-4.85, 0.93, 11.65], [-6.46, 1.87, 14.2], [-4.87, 0.92, 16.87], [-1.63, 0.93, 6.62], [-3.24, 1.87, 9.04], [-1.62, 0.93, 11.65], [-3.26, 1.88, 14.2], [-1.73, 0.89, 16.76], [-3.25, 3.74, 6.62], [-4.85, -0.94, 9.04], [-3.24, 3.74, 11.65], [-4.86, -0.92, 14.28], [-3.11, 3.69, 16.79], [-6.48, -1.87, 6.62], [-8.09, -0.94, 9.04], [-6.47, -1.87, 11.65], [-0.02, 1.88, 14.22], [-6.61, -1.92, 16.78], [-0.01, 3.74, 6.62], [-1.62, 4.67, 9.04], [0.0, 3.74, 11.65], [-1.61, 4.68, 14.22], [-8.0, 0.89, 16.76], [-2.18, 3.7, 31.98], [-2.18, 0.9, 31.98], [-3.53, -0.5, 30.55], [-3.53, 2.3, 30.55], [-2.18, 0.9, 29.11], [-2.18, 3.7, 29.11], [-3.53, 2.3, 27.68], [-0.83, 2.3, 27.68], [-2.18, 3.7, 26.25], [-2.18, 0.9, 26.25], [-0.83, 2.3, 24.82], [-3.53, 2.3, 24.82], [-2.18, 0.9, 23.37], [-2.17, 3.7, 23.37], [-3.5, 2.3, 21.9], [-0.84, 2.3, 21.89], [-2.19, 3.71, 20.41], [-2.14, 0.89, 20.42], [-0.84, 2.29, 18.82], [-3.58, 2.28, 18.93], [-7.58, -1.91, 31.98], [-7.58, 0.9, 31.98], [-0.83, 2.3, 30.55], [-0.83, 5.1, 30.55], [-7.58, 0.9, 29.11], [-7.58, -1.91, 29.11], [-0.83, 5.1, 27.68], [-6.23, 2.3, 27.68], [-7.58, -1.91, 26.25], [-7.58, 0.9, 26.25], [-6.23, 2.3, 24.82], [-0.83, 5.1, 24.82], [-7.58, 0.9, 23.36], [-7.59, -1.91, 23.37], [-0.83, 5.1, 21.89], [-6.25, 2.3, 21.9], [-7.57, -1.9, 20.42], [-7.62, 0.89, 20.43], [-6.19, 2.27, 18.93], [-0.82, 5.1, 18.83], [-4.88, 0.9, 31.98], [-4.88, 3.7, 31.98], [-6.23, 2.3, 30.55], [-6.23, -0.5, 30.55], [-4.88, 3.7, 29.11], [-4.88, 0.9, 29.11], [-6.23, -0.5, 27.68], [-3.53, -0.5, 27.68], [-4.88, 0.9, 26.25], [-4.88, 3.7, 26.25], [-3.53, -0.5, 24.82], [-6.23, -0.5, 24.82], [-4.88, 3.7, 23.35], [-4.88, 0.9, 23.35], [-6.25, -0.51, 21.9], [-3.5, -0.5, 21.9], [-4.88, 0.9, 20.5], [-4.88, 3.7, 20.5], [-3.58, -0.47, 18.92], [-6.19, -0.48, 18.92]], "largest_force_eV_per_A": 0.075}, "run_times": ["structure search with the learned potential PET-MAD and D3 (85 atoms): 90 s on 16 vCPUs (Intel Xeon).", "r²SCAN+rVV10 relaxation of a slab in our DFT code, 6 runs (25 to 85 atoms): 23 to 4,190 s each on 16 vCPUs (AMD EPYC, Intel Xeon).", "r²SCAN+rVV10 single point of a slab in our DFT code, 2 runs (85 atoms): 1,236 to 2,013 s each on 60 vCPUs (Intel Xeon).", "r²SCAN+rVV10 single point of a slab in our DFT code, 3 runs (25 to 60 atoms): 11 to 597 s each on 16 vCPUs (AMD EPYC, Intel Xeon)."]}